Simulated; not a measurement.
{"formula": "ScFe2RuC", "space_group": "P4/mmm", "property": "magnetocrystalline anisotropy and orbital moments", "method": {"name": "r²SCAN with spin–orbit coupling, in the projected form, by second variation, summed by tetrahedra, without the spins' canting", "program": "dft", "known_error": "On 20 ferromagnetic metals in our tests, given their measured structures and orders, it had the measured easy direction for 16 and the anisotropy constant within a factor of two for 10, but another order can reverse its sign. r²SCAN has no unique form for spins that can tilt. On 60 random magnets with small cells, in the DFT code but with smearing, older PAW data and coarser k-meshes, the spin–orbit part in its multicollinear form, which we trust less, differed from the projected form's by a median of 21%, and had the other sign for 6."}, "notes": ["In the calculated order, spins are opposed in all of the Fe–Fe pairs at 2.77 Å and in none at 3.91 Å. The real crystal's pattern can be another.", "The anisotropy is for 0 K, and includes the dipolar energy. We haven't tested the orbital moments against measurements.", "The remaining notes are on the crystal's structure and ground state.", "r²SCAN puts the magnetic metals Cr, Fe and Co too low in energy beside many of their compounds, so one that has been made can seem unstable, most of all where that element is among its competing phases.", "r²SCAN can give a metal moments that are too large, or that the real one lacks, and can choose the wrong order."], "values": {"anisotropy_constant_MJ_per_m3": 0.41, "anisotropy_energy_meV_per_magnetic_atom": 0.079, "easy_axis": "c", "direction_is_clear_of_the_k_point_error": true, "orbital_moments_μB": {"spins along c": {"Fe": 0.049}, "spins along a": {"Fe": 0.057}}}, "structure": {"cell": {"a": 3.914, "c": 4.056}, "sites": [["Sc", "1a", 0, 0, 0], ["Fe", "2e", 0, 0.5, 0.5], ["Ru", "1c", 0.5, 0.5, 0], ["C", "1d", 0.5, 0.5, 0.5]], "relaxed_in": "r²SCAN", "starting_structure": "a calculated one from the Alexandria database"}, "ground_state": {"method": "r²SCAN", "program": "dft", "energy_above_hull_meV_per_atom": 145, "magnetic_order": "antiferromagnetic"}, "notes_on_the_results": {"notes": ["Spin–orbit coupling is added to the collinear state by second variation. In r²SCAN the spin moments within atomic spheres are Fe ±2.01 μB.", "The easy axis is c. Spins at right angles to it, along a, cost 0.079 meV per magnetic atom more, so K = 0.41 MJ/m³, to within about 0.02 from the k-points and how they are summed.", "In meV per magnetic atom, the energy along a less that along c is made of +0.057 from spin–orbit coupling in second variation with smearing, +0.003 from removing the smearing and +0.019 from the dipolar fields between the atoms (without a sample's shape). Half the change in each element's spin–orbit energy is Sc +0.003, Fe −0.063, Ru +0.121, C +0.000. That splits what two elements cause together equally between them, and would add up to the first part if second order were exact.", "Orbital moments are means over a site's atoms, projected on orthogonalised (Löwdin) atomic orbitals, in second variation, and positive where parallel to the atom's spin.", "The dipolar part is summed over the spin density of the run without spin–orbit coupling. It leaves out each atom's field on itself, taking an atom to be all the points that lie nearest to it. With touching spheres as the atoms, it would be +0.018 meV per magnetic atom, in place of +0.019.", "In its projected form, r²SCAN sees the spin density only along the direction that is being tested, so a tilt of the spins away from that direction has no exchange field. Symmetry lets the spins cant when they lie along some of these directions. The projected form leaves out the energy of that canting, which can exceed the whole anisotropy, and reverse its sign.", "The finest k-mesh has 3,456 points. The directions' energies are summed on it by tetrahedra, which have no smearing but converge more slowly with the k-mesh. The density, the spin and orbital moments and the elements' shares have a Gaussian smearing of 0.1 eV. The PAW data and the cutoff, of 561 eV, are the defaults of the DFT code."]}, "run_times": {"this_property": ["r²SCAN single point (10 atoms, 432 k-points, spin-polarised): 29 s on 4 vCPUs (Intel Xeon).", "NumPy and SciPy, dipolar sum over the spin density: 6 s on 4 vCPUs (Intel Xeon).", "r²SCAN single point with force-theorem magnetic anisotropy, continued from the converged state (10 atoms, 432 k-points, 3,456-point k-mesh for the non-self-consistent bands, spin-polarised): 3.9 min on 4 vCPUs (Intel Xeon).", "Together these used 18 vCPU-minutes."]}}